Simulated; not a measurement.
{"material": "amorphous Hf₃₆Ta₃₃Si₃₁ oxide", "family": "amorphous high-κ oxides", "design": {"base": "Ta", "second": "Si", "second_percent": 31, "third": "Hf", "third_percent": 36, "fourth": null, "fourth_percent": 0, "nitrogen": 0}, "nominal_atomic_percent": {"Hf": 11.37, "O": 68.4, "Si": 9.79, "Ta": 10.43}, "method": "One cell of this glass, which learned potentials quenched from the melt and DFT then relaxed. One cell's values scatter about the glass's. Springs kept the hot anions from pairing. So fast a quench leaves more disorder than a real glass has, and the composition may really crystallise or unmix. VASP then calculated the cells in r²SCAN+rVV10 at one k-point, without spin. A cell counts as relaxed if no force is over 0.15 eV/Å. A learned potential proposes how the ions follow a strain or a field, and directions in which it slides are pinned. That can leave one cell's modulus a fifth too high. The moduli are Voigt's averages, an upper bound. Neighbours are counted within 1.32 times the cation's usual distance to its three nearest anions, and their means are over the cations. The mean bond length averages each kind of bond's median. The formation energy is from the elements' crystals and molecules, whose runs had their own cutoff and k-meshes, with no correction. The electrons' responses are plain r²SCAN's. The spectrum is of independent electrons on a finer mesh, with the empty bands raised by HSE06's shift. Tauc's line is fitted where α is 30,000 to 200,000 per cm, and no gap is given where it ends well below the cells' lowest transitions. The index is at 633 nm, from ε∞ in a finite field, with that spectrum's dispersion.", "check_against_measurements": {"summary": "Against measurements on dense films and bulk glasses of oxides and oxynitrides, this method's mean error, and its root-mean-square error in a change, were: density 1% low and 5% (45 cases); Young's modulus 18% low and 21% (29 cases); index 1% high and 3% (34 cases); dielectric constant κ 3% low and 37% (76 cases); Tauc gap 13% low and 23% (31 cases, and 1 with no value). Over amorphous materials of all sorts, they were 1% high and 2% for 50 bond lengths, and 1% high and 13% for 53 coordination numbers. No formation energy or thermal conductivity was compared.", "properties": {"density": {"bar": "met", "least_change_taken_as_resolved": "12%"}, "Young's modulus": {"bar": "missed, with an error in a change of 21% (23% among films), against a bar of 11% and 64% for predicting no change", "least_change_taken_as_resolved": "26%"}, "refractive index": {"bar": "missed, with an error in a change of 4.1% among films, against a bar of 3.5% and 19% for predicting no change", "least_change_taken_as_resolved": "7%"}, "dielectric constant κ": {"bar": "missed, with an error in a change of 37% (45% among films), against a bar of 15% and 90% for predicting no change", "least_change_taken_as_resolved": "57%"}, "Tauc gap": {"bar": "missed, with an error in a change of 23%, against a bar of 9% and 39% for predicting no change", "least_change_taken_as_resolved": "26%"}, "mean bond length": {"bar": "missed, with an error in a change of 2.7% among films, against a bar of 2% and 22% for predicting no change", "least_change_taken_as_resolved": "4%"}, "mean coordination number": {"bar": "missed, with an error in a change of 13% (15% among films), against a bar of 10% and 69% for predicting no change", "least_change_taken_as_resolved": "17%"}}}, "atoms_in_the_cell": {"Hf": 11, "O": 67, "Si": 10, "Ta": 10}, "density_g_per_cm3": 6.288, "youngs_modulus_gpa": 95.916, "mean_coordination": 5.29, "mean_bond_length_angstrom": 1.937, "formation_energy_ev_per_atom": -3.206, "static_dielectric_constant": 11.68, "refractive_index": 1.883, "tauc_gap_ev": 5.077, "bulk_modulus_gpa": 75.828, "shear_modulus_gpa": 37.2, "electronic_dielectric_constant": 3.445, "hse06_gap_between_levels_at_gamma_ev": 5.033, "failures": [], "structure_from_the_learned_potential": {"cubic_cell_side_angstrom": 11.057, "positions_angstrom": {"Hf": [[0.001, 10.336, 1.319], [3.414, 9.712, 7.048], [8.521, 2.774, 2.674], [8.81, 7.992, 2.416], [0.989, 0.232, 9.553], [7.658, 3.365, 9.96], [3.074, 4.728, 0.059], [6.244, 8.73, 7.94], [9.619, 8.982, 9.84], [8.921, 7.743, 6.059], [10.189, 5.249, 4.747]], "O": [[5.053, 8.472, 6.213], [0.705, 0.483, 5.651], [4.841, 4.619, 0.934], [8.91, 2.937, 0.65], [8.722, 6.961, 4.278], [5.59, 2.619, 10.427], [4.444, 3.326, 3.171], [0.597, 0.458, 2.947], [6.752, 2.198, 1.932], [3.072, 2.672, 0.71], [1.581, 2.352, 7.254], [0.035, 6.961, 5.313], [4.993, 2.234, 7.896], [2.052, 10.341, 8.259], [10.493, 1.038, 0.251], [4.512, 8.623, 3.688], [2.025, 8.726, 5.96], [10.421, 6.585, 2.262], [3.728, 4.793, 5.183], [7.461, 9.078, 6.006], [5.17, 7.596, 1.378], [7.508, 7.045, 7.59], [6.438, 7.911, 9.825], [3.369, 0.619, 6.184], [4.477, 0.823, 1.296], [1.064, 8.748, 1.854], [10.02, 4.106, 2.985], [7.395, 4.073, 3.749], [6.344, 5.343, 6.079], [5.581, 0.009, 4.771], [2.862, 8.407, 11.026], [5.256, 6.059, 3.492], [5.612, 2.734, 5.372], [2.345, 4.501, 2.064], [1.878, 7.093, 8.953], [7.375, 0.87, 6.622], [9.678, 3.441, 9.501], [7.23, 8.942, 3.283], [1.883, 0.166, 0.446], [10.88, 7.859, 7.551], [8.031, 9.677, 8.539], [0.325, 5.147, 8.292], [1.467, 6.262, 0.555], [7.787, 1.34, 9.456], [3.485, 1.117, 9.795], [0.246, 3.796, 0.585], [9.254, 9.259, 0.695], [10.36, 9.357, 5.631], [10.77, 3.84, 6.012], [10.232, 10.73, 8.692], [2.146, 2.38, 4.642], [4.119, 6.331, 10.212], [2.929, 7.057, 2.42], [1.037, 5.029, 3.925], [7.712, 7.002, 1.136], [0.355, 9.575, 10.457], [9.902, 9.716, 3.057], [8.973, 5.608, 6.41], [9.759, 1.882, 7.426], [10.233, 7.089, 9.776], [9.196, 1.325, 3.917], [6.997, 5.057, 10.622], [4.118, 8.448, 8.592], [7.47, 4.208, 8.147], [0.619, 2.277, 9.572], [3.399, 3.771, 9.408], [5.315, 10.578, 7.605]], "Si": [[0.324, 6.703, 8.709], [2.054, 7.709, 1.199], [3.179, 1.072, 0.363], [4.482, 7.301, 2.784], [10.434, 2.635, 10.811], [0.518, 8.303, 6.067], [7.535, 5.447, 7.172], [3.251, 7.605, 9.669], [1.96, 1.443, 5.973], [4.337, 2.469, 9.328]], "Ta": [[6.195, 6.662, 0.086], [6.004, 9.285, 4.643], [5.724, 4.492, 4.546], [2.701, 3.995, 3.931], [0.436, 5.098, 1.951], [5.076, 2.705, 1.417], [8.575, 0.531, 8.068], [11.012, 3.282, 7.817], [5.518, 1.167, 6.397], [10.496, 0.015, 4.266]]}}, "structure_relaxed_by_dft": {"cubic_cell_side_angstrom": 11.062, "positions_angstrom": {"Hf": [[0.001, 10.338, 1.31], [3.427, 9.709, 7.048], [8.527, 2.778, 2.673], [8.809, 7.996, 2.396], [0.98, 0.223, 9.539], [7.692, 3.35, 10.032], [2.982, 4.735, 0.021], [6.236, 8.709, 7.992], [9.62, 8.977, 9.844], [8.935, 7.753, 6.042], [10.168, 5.247, 4.743]], "O": [[5.089, 8.453, 6.241], [0.724, 0.47, 5.618], [4.771, 4.683, 0.883], [8.994, 2.9, 0.666], [8.735, 6.942, 4.27], [5.58, 2.669, 10.396], [4.47, 3.392, 3.136], [0.555, 0.513, 2.91], [6.771, 2.28, 1.857], [3.064, 2.696, 0.68], [1.583, 2.331, 7.246], [0.034, 6.944, 5.308], [4.982, 2.252, 7.875], [2.047, 10.333, 8.241], [10.521, 1.006, 0.188], [4.519, 8.631, 3.709], [2.048, 8.697, 5.963], [10.417, 6.593, 2.266], [3.732, 4.821, 5.175], [7.502, 9.126, 6.024], [5.166, 7.582, 1.371], [7.528, 7.096, 7.547], [6.405, 7.685, 9.774], [3.374, 0.606, 6.173], [4.49, 0.878, 1.28], [1.071, 8.767, 1.87], [10.021, 4.1, 2.969], [7.417, 4.075, 3.774], [6.369, 5.302, 6.119], [5.604, 0.0, 4.779], [2.864, 8.424, 11.04], [5.286, 6.079, 3.507], [5.569, 2.731, 5.353], [2.331, 4.517, 2.05], [1.861, 7.13, 8.957], [7.366, 0.921, 6.657], [9.704, 3.427, 9.496], [7.244, 8.926, 3.296], [1.891, 0.167, 0.432], [10.881, 7.849, 7.534], [7.98, 9.684, 8.624], [0.347, 5.146, 8.287], [1.451, 6.29, 0.557], [7.821, 1.34, 9.5], [3.497, 1.132, 9.786], [0.295, 3.811, 0.548], [9.273, 9.26, 0.698], [10.384, 9.349, 5.611], [10.74, 3.821, 6.011], [10.226, 10.693, 8.68], [2.188, 2.383, 4.635], [4.069, 6.32, 10.201], [2.934, 7.063, 2.428], [1.017, 5.003, 3.923], [7.673, 7.059, 1.129], [0.355, 9.57, 10.455], [9.9, 9.724, 3.052], [8.983, 5.612, 6.427], [9.778, 1.851, 7.452], [10.227, 7.08, 9.77], [9.159, 1.334, 3.926], [7.092, 4.914, 10.979], [4.117, 8.478, 8.619], [7.454, 4.351, 8.311], [0.658, 2.275, 9.571], [3.362, 3.786, 9.377], [5.307, 10.579, 7.6]], "Si": [[0.317, 6.704, 8.7], [2.058, 7.723, 1.21], [3.179, 1.084, 0.347], [4.492, 7.311, 2.798], [10.48, 2.624, 10.802], [0.534, 8.292, 6.051], [7.553, 5.482, 7.213], [3.239, 7.623, 9.677], [1.969, 1.436, 5.951], [4.323, 2.498, 9.303]], "Ta": [[6.151, 6.534, 0.136], [6.03, 9.277, 4.668], [5.733, 4.498, 4.561], [2.712, 4.012, 3.92], [0.422, 5.097, 1.957], [5.075, 2.759, 1.372], [8.564, 0.515, 8.089], [11.022, 3.269, 7.813], [5.504, 1.161, 6.392], [10.485, 0.03, 4.25]]}}, "run_times": ["melt and quench on the learned potential PET-MAD-S 1.6 (with VASP's single points, to correct its pressure), 6 runs (98 to 102 atoms): 6,591 to 7,870 s each on 4 vCPUs (AMD EPYC).", "r²SCAN+rVV10 relaxation in VASP, 6 runs (98 to 102 atoms): 286 to 1,588 s each on 16 vCPUs (AMD EPYC, Intel Xeon).", "r²SCAN response to a field in VASP, 4 runs (98 atoms): 1,464 to 3,161 s each on 16 vCPUs (AMD EPYC, Intel Xeon).", "r²SCAN+rVV10 force constants in VASP, 4 runs (98 atoms): 541 to 986 s each on 16 vCPUs (AMD EPYC).", "r²SCAN+rVV10 elastic constants in VASP, 6 runs (98 to 102 atoms): 889 to 1,828 s each on 16 vCPUs (AMD EPYC).", "HSE06 levels in VASP, 4 runs (98 atoms): 165 to 360 s each on 16 vCPUs (AMD EPYC).", "r²SCAN optical spectrum in VASP, 4 runs (98 atoms): 536 to 807 s each on 16 vCPUs (AMD EPYC, Intel Xeon)."]}